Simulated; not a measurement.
{"formula": "Rb2PbCl4", "space_group": "Pbam", "property": "band gap", "method": {"name": "HSE06, without phonons or spin–orbit coupling, but for the values that name the coupling", "program": "dft", "known_error": "In our tests on ten halides of Tl or Pb, HSE06 without spin–orbit coupling missed the measured gap by 0.3 eV on average, either way."}, "notes": ["The change that spin–orbit coupling makes to the gap is from HSE06 made self-consistent with it.", "If this is a halide perovskite, its gap with the coupling is far too narrow: in our tests by 0.5 eV with germanium, and in static cubic cells by 1.1 to 2.1 with tin and 1.5 with lead.", "Coordinates of k are in the reciprocal axes of the conventional cell."], "structure": {"cell": {"a": 8.088, "b": 12.731, "c": 4.514}, "sites": [["Rb", "4g", 0.0803, 0.3191, 0], ["Pb", "2b", 0, 0, 0.5], ["Cl", "4g", 0.2207, 0.0525, 0], ["Cl", "4h", 0.1393, 0.7951, 0.5]], "relaxed_in": "r²SCAN+rVV10", "starting_structure": "a calculated one from the Alexandria database"}, "values": {"band_gap_eV": 4.19, "gap_type": "indirect", "valence_top_at": "zone-boundary point k = (0, 0, 0.5)", "conduction_bottom_at": "zone-boundary point k = (0.5, 0.5, 0)", "least_direct_gap_eV": 4.68, "least_direct_gap_at": "zone-boundary point k = (0.5, 0.5, 0)", "band_gap_with_spin_orbit_eV": 3.71, "least_direct_gap_with_spin_orbit_eV": 4.1}, "ground_state": {"method": "r²SCAN+rVV10", "program": "dft", "energy_above_hull_meV_per_atom": 18, "band_gap_eV": 3.59, "band_gap_with_spin_orbit_eV": 3.13, "magnetic_order": "none"}, "run_times": {"this_property": ["HSE06 single point with band energies (14 atoms, 18 k-points, bands at 7 k-points): 23 s on 16 vCPUs (Intel Xeon).", "HSE06 single point (14 atoms, 8 k-points): 11 s on 16 vCPUs (Intel Xeon).", "HSE06+SOC single point (14 atoms, 8 k-points): 54 s on 16 vCPUs (Intel Xeon).", "Together these used 23 vCPU-minutes."]}}